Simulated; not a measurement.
{"formula": "Y4Mg5Ag", "space_group": "C2/m", "property": "Bader charges", "method": {"name": "r²SCAN, with Bader's analysis of the density", "program": "our DFT code", "known_error": "In our tests on over 100 crystals, our DFT code's and VASP's mean charges of an element differed by 0.01 e in the median, and by about 0.3 e at most, in perchlorates, where our DFT code's match a calculation with all the electrons."}, "notes": ["Sites are numbered by element in the order of the structure's list, and are given only where an element's atoms differ by 0.05 e or more.", "A Bader charge is not an oxidation state: in a salt it's usually smaller, and in an alloy it also counts how the atoms share the space.", "Our own script averages the atoms' charges, and gives any maximum of the density on a bond between two like atoms of a non-metal or metalloid to those atoms.", "Electrons between the atoms, as in an electride, count as an atom's unless the density has a maximum there."], "structure": {"cell": {"a": 15.661, "b": 5.206, "c": 6.592, "beta": 106.15}, "sites": [["Y", "4i", 0.1887, 0, 0.7935], ["Y", "4i", 0.405, 0, 0.6013], ["Mg", "2a", 0, 0, 0], ["Mg", "4i", 0.1976, 0, 0.2904], ["Mg", "4i", 0.3991, 0, 0.0753], ["Ag", "2c", 0, 0, 0.5]], "relaxed_in": "r²SCAN", "starting_structure": "a calculated one from the Alexandria database"}, "values": {"mean_charges_e": {"Y": 1.13, "Mg": -0.48, "Ag": -2.13}, "charges_of_unlike_sites_e": {"Mg1": 1.01, "Mg2": -0.67, "Mg3": -1.03}, "mean_basin_volumes_Å3": {"Y": 22.1, "Mg": 26.3, "Ag": 38.3}}, "ground_state": {"method": "r²SCAN", "program": "our DFT code", "energy_above_hull_meV_per_atom": 48, "magnetic_order": "none"}, "run_times": {"this_property": ["Our DFT code, r²SCAN single point with Bader charges (10 atoms, 384 k-points): 13 s on 16 vCPUs (AMD EPYC)."]}}